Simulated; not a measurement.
{"formula": "YScN2", "space_group": "P4/mmm", "property": "elastic stiffness", "method": {"name": "r²SCAN, from the stresses under strains of about 1% with the atoms relaxed, at 0 K", "program": "dft", "known_error": "In our tests of r²SCAN on semiconductors and insulators without moments, the bulk modulus was typically 6% from the measured one (167 crystals), and the shear modulus 4%, mostly too high (57). The strained cells have tetrahedra with Blöchl's correction."}, "notes": ["The constants are the independent ones, in Voigt's notation, with x along a and y in the plane of a and b.", "The first three moduli are a polycrystal's, as Hill's means of Reuss's and Voigt's bounds, and they give the sound speeds and the Debye temperature. The hydrostatic bulk modulus is a single crystal's, in the limit of zero pressure. The minimum conductivity is Cahill's estimate of what vibrations alone would carry in the same solid fully disordered, at high temperature, and isn't the crystal's.", "An elastically stable crystal can still have unstable vibrations."], "caution": "The crystal's structure or ground state is in some doubt; see the notes after the results.", "values": {"bulk_modulus_GPa": 186, "shear_modulus_GPa": 143, "young_modulus_GPa": 341, "poisson_ratio": 0.19, "elastically_stable": true, "elastic_constants_GPa": {"C11": 377, "C12": 83.9, "C13": 95.2, "C33": 373, "C44": 148, "C66": 133}, "density_g_per_cm3": 5.12, "hydrostatic_bulk_modulus_GPa": 186, "bulk_modulus_bounds_GPa": [186, 186], "shear_modulus_bounds_GPa": [143, 143], "universal_anisotropy_index": 0.01, "bulk_over_shear_modulus": 1.3, "young_moduli_along_x_y_z_GPa": [342, 342, 333], "linear_compressibilities_along_x_y_z_per_TPa": [1.81, 1.81, 1.76], "longitudinal_sound_speed_km_per_s": 8.57, "transverse_sound_speed_km_per_s": 5.28, "mean_sound_speed_km_per_s": 5.83, "debye_temperature_K": 735, "minimum_lattice_thermal_conductivity_W_per_m_K": 1.9}, "structure": {"cell": {"a": 3.34, "c": 4.71}, "sites": [["Y", "1a", 0, 0, 0], ["Sc", "1d", 0.5, 0.5, 0.5], ["N", "1b", 0, 0, 0.5], ["N", "1c", 0.5, 0.5, 0]], "relaxed_in": "r²SCAN", "starting_structure": "a calculated one from the Open Quantum Materials Database"}, "ground_state": {"method": "r²SCAN", "program": "dft", "energy_above_hull_meV_per_atom": 97, "magnetic_order": "none"}, "notes_on_the_results": {"notes": ["The remaining notes are on the crystal's structure and ground state.", "Another structure of this formula, one from the Materials Project in space group R-3m, lies 39 meV per atom below the crystal.", "In r²SCAN, a gap as narrow as this crystal's is often half the real one, or less."]}, "run_times": {"this_property": ["r²SCAN relaxation in a fixed cell for the elastic constants, 4 runs (4 atoms, 7,744 k-points, 1 step): 9 to 18 s each on 16 vCPUs (AMD EPYC), summing to 56 s."]}}